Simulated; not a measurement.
{"formula": "WFe2Ni", "space_group": "I-4m2", "property": "optical response and colour of a metal", "method": {"name": "r²SCAN", "program": "dft", "known_error": "In our tests on 21 metals, its reflectance near 633 nm missed the measured one by 4 percentage points in the median, but by 19 to 28 in copper, TiN and AuAl₂, and in an earlier test by 38 in VN."}, "notes": ["The spectrum is that of independent particles, without local fields or spin–orbit coupling. The free electrons' damping isn't calculated, but taken as 0.1 eV. The transitions between bands are smeared by 0.1 eV, and their lifetimes, which would smooth peaks and dips, are left out.", "A reflectance is a flat surface's at normal incidence, and the colour is that of its mirror reflection in daylight. They and ε are means over polarisations. The film is free-standing and has that mean ε, and the sunlight is AM1.5G. The sphere is far smaller than the wavelength, and a value for a range is a mean over photon energy.", "These are the figures of the magnetic order that is given, and can change much with that order. The plasma energy and colour can be far off if the moments are false.", "The lowest plasmon is taken as the first energy at which ε₁ rises through zero with an ε₂ under 2, or under 5 if that zero is sharp. The strongest peak of energy loss can lie far higher. Over 8 eV ε₁ often grazes zero, so the plasmon can be many eV wide, and another zero could have counted. Its energy hasn't been tested against measurement.", "The remaining notes are on the crystal's structure and ground state.", "r²SCAN puts the magnetic metals Cr, Fe and Co too low in energy beside many of their compounds, so one that has been made can seem unstable, most of all where that element is among its competing phases.", "r²SCAN can give a metal moments that are too large, or that the real one lacks, and can choose the wrong order."], "structure": {"cell": {"a": 3.701, "c": 7.058}, "sites": [["W", "2a", 0, 0, 0], ["Fe", "2b", 0, 0, 0.5], ["Fe", "2c", 0, 0.5, 0.25], ["Ni", "2d", 0, 0.5, 0.75]], "relaxed_in": "r²SCAN", "starting_structure": "a calculated one from the Alexandria database"}, "values": {"unscreened_plasma_energy_of_free_electrons_eV": 4.56, "least_unscreened_plasma_energy_over_polarisations_eV": 4.32, "polarisation_of_plasmon_and_onset": "none, as they are those of the mean ε", "lowest_plasmon_eV": 16.75, "interband_onset_eV": null, "reflectance_percent": {"450 nm": 60, "550 nm": 56, "633 nm": 56, "650 nm": 56}, "permittivity_at_633_nm": {"ε1": 11, "ε2": 30}, "interband_ε2": {"0.5 eV": 43, "0.75 eV": 38, "1 eV": 33, "1.25 eV": 33, "1.5 eV": 30, "2 eV": 30, "3 eV": 30, "5 eV": 11}, "colour_CIELAB": {"L*": 80, "a*": 1, "b*": -3, "C*": 3}, "sunlight_absorbed_by_an_opaque_piece_percent": 41, "daylight_through_a_10_nm_film_percent": 14, "width_of_hyperbolic_range_eV": 0.0, "absorption_of_a_small_sphere_in_water_um2_per_um3": {"400 to 700 nm": 7.7, "700 to 1350 nm": 3.8}, "mean_interband_ε2_from_800_to_2500_nm": 35}, "ground_state": {"method": "r²SCAN", "program": "dft", "energy_above_hull_meV_per_atom": 203, "magnetic_order": "ferromagnetic"}, "notes_on_the_results": {"notes": ["The free electrons' plasma energy is 4.56 eV (4.7 across c and 4.3 along c). The mean ε₁ first rises through zero at 0.84 eV, but with an ε₂ of 39 that is too damped to count as a plasmon. The lowest zero that is sharp, or has little loss, is the plasmon at 16.75 eV.", "The mean ε₂ of the transitions between bands is already over 1 at 0.3 eV, the lowest energy that is looked at, so no onset is given. A clear window, in which it stays under 1 just above the plasmon, is looked for only where the plasmon lies under 5 eV.", "The absorption of a small sphere of it in water has no strong, clear peak between 0.5 and 5 eV, but rises to 45 μm² per μm³ by 5 eV. The sphere's plasmon needs ε₁ near −3.5 and a small ε₂.", "From 2.91 eV to 2.99 eV, ε₁ is negative for one polarisation and positive for another. But to count as hyperbolic it has to be larger in size than ε₂ in both, and no such range is 0.05 eV wide. Within that stretch it comes nearest at 2.96 eV, where ε is −0.47 + 30i across c and 0.62 + 30i along c."]}, "run_times": {"this_property": ["r²SCAN single point with independent-particle optics (4 atoms, 4,500 k-points, 2,250-point k-mesh for the optics, 71 bands, k·p interpolation between the k-points, spin-polarised): 3.6 min on 4 vCPUs (Intel Xeon)."]}}